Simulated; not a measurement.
{"formula": "Ru3Sn7", "space_group": "Im-3m", "property": "relaxed structure and ground state", "method": {"name": "PBE", "program": "VASP 6.6.1", "in_general": "The crystal is relaxed with density functional theory in VASP, a plane-wave PAW code, using PBE, a GGA functional, with spin. DFT starts from a learned potential's guess (PET-MAD or PET-OMat) where that lies near the starting structure, and from the starting structure too where the guess goes far. A few collinear magnetic orders are tried wherever a moment survives, and the relaxation keeps the starting symmetry unless such an order lowers it. All this is at 0 K, for perfectly ordered crystals, without zero-point energy, spin–orbit coupling, a Hubbard U or long-range dispersion forces. VASP gives the energies, forces and stresses, and our own optimiser moves the atoms and the cell, with the stress corrected for the finite cutoff."}, "structure": {"cell": {"a": 9.472}, "sites": [["Ru", "12e", 0.3452, 0, 0], ["Sn", "12d", 0.25, 0, 0.5], ["Sn", "16f", 0.1607, 0.1607, 0.1607]], "relaxed_in": "PBE", "starting_structure": "a measured one from the Crystallography Open Database", "before_relaxation": {"space_group": "Im-3m", "cell": {"a": 9.353}, "sites": [["Ru", "12e", 0.3451, 0, 0], ["Sn", "12d", 0.25, 0, 0.5], ["Sn", "16f", 0.1611, 0.1611, 0.1611]]}}, "values": {"volume_Å3_per_atom": 21.25, "density_g_per_cm3": 8.86, "formation_energy_eV_per_atom": -0.181, "band_gap_eV": 0.0, "magnetic_order": "none"}, "measured": ["Measured at an unlisted temperature: a = 9.353 Å (Eriksson and Lanner, Acta Crystallographica E, 2001; COD 2200583). The relaxed volume is 3.9% larger. In the measured cell, the relaxed fractional coordinates put every atom within 0.01 Å of its measured place."], "notes_on_the_results": {"notes": ["Relaxed Ru₃Sn₇: space group Im-3m, 20 atoms in the primitive cell, 21.25 Å³ per atom, 8.86 g/cm³", "Neighbours: Ru has 8 Sn (4 at 2.77 and 4 at 2.79 Å) and 1 Ru at 2.93 Å. Sn1 has 4 Ru at 2.79 Å and 4 Sn at 3.35 Å. Sn2 has 3 Ru at 2.77 Å and 4 Sn (1 at 2.93 and 3 at 3.04 Å).", "Formation energy: −0.181 eV per atom, from hcp Ru (space group P6_3/mmc) and grey Sn (space group Fd-3m).", "Magnetism: no moments. No lower state came from starting with parallel spins.", "Band gap (PBE): none, so it is a metal. The density of states at the Fermi level, averaged over about 0.1 eV, is 0.43 per eV per atom."]}, "run_times": {"this_calculation": ["VASP, PBE single point, 5 runs (20 atoms): from 52 s (4×4×4 k-mesh, light settings) to 2.1 min (5×5×5 k-mesh) on 32 vCPUs, summing to 8.3 min.", "The learned potential PET-OMat, finite-difference Hessian to precondition DFT's relaxation (20 atoms): 7 s on 4 vCPUs (Intel Xeon).", "VASP, PBE relaxation (20 atoms, 3×3×3 k-mesh, 3 steps): 2.6 min on 32 vCPUs (Intel Xeon).", "VASP, PBE single point with band energies (20 atoms, 5×5×5 k-mesh, bands at 32 k-points): 8.3 min on 32 vCPUs (AMD EPYC).", "Together these used 10 vCPU-hours."]}}